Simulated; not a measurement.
{"formula": "YMnPt6", "space_group": "P4/mmm", "property": "relaxed structure and formation energy", "method": {"name": "r²SCAN", "program": "our DFT code", "known_error": "On magnetic metals in our tests, it missed measured formation enthalpies by 0.08 eV per atom and volumes by 2% on average. Its competing phases and elements may have used any of our builds. Put on one zero, their energies agreed within 0.13 meV per atom in nine of ten, but about one magnetic run in fifty ended in another state."}, "notes": ["A learned potential took the relaxation's first steps, and DFT finished it. No distortion of lower symmetry was looked for, except any that an order of spins or orbitals brings, so the crystal may be unstable against one.", "The values with spin–orbit coupling rest on a further run, with no atom moved and the spins started along c. All the others leave it out. In our tests on six compounds, our DFT code and VASP differed by 0.01 eV per atom on average in the coupling's effect on the formation energy.", "The hull is built from a list of measured and predicted phases of these elements, in the same method. Most of those were relaxed by a learned potential and then loosely by DFT, which in a few left the potential's cell as it was.", "In our tests the cohesive energies of 22 transition metals missed by 0.4 eV per atom on average, and a compound carries its elements' errors in proportion.", "The states at the Fermi level are averaged over about 0.1 eV.", "A label such as Pt1 counts that element's sites, in the structure's order.", "The formation energy is relative to hcp Y (ferromagnetic in r²SCAN, unlike the real metal; the moments lower that metal by about 40 meV per Y atom), antiferromagnetic δ-Mn (lower in r²SCAN than its usual form) and fcc Pt.", "Our list of phases has no other structure of this formula, so none was compared.", "r²SCAN can give a metal moments that are too large, or that the real one lacks, and can choose the wrong order."], "caution": "Some of these results are doubtful; see the notes after them.", "structure": {"cell": {"a": 4.011, "c": 8.011}, "sites": [["Y", "1a", 0, 0, 0], ["Mn", "1b", 0, 0, 0.5], ["Pt", "1c", 0.5, 0.5, 0], ["Pt", "1d", 0.5, 0.5, 0.5], ["Pt", "4i", 0, 0.5, 0.2639]], "relaxed_in": "r²SCAN", "before_relaxation": {"source": "a calculated one from the Alexandria database", "space_group": "P4/mmm", "cell": {"a": 4.038, "c": 8.055}, "sites": [["Y", "1a", 0, 0, 0], ["Mn", "1b", 0, 0, 0.5], ["Pt", "1c", 0.5, 0.5, 0], ["Pt", "1d", 0.5, 0.5, 0.5], ["Pt", "4i", 0, 0.5, 0.2644]]}}, "values": {"formation_energy_eV_per_atom": -0.762, "energy_above_hull_meV_per_atom": 24, "cohesive_energy_eV_per_atom": 5.94, "band_gap_eV": 0.0, "states_at_fermi_level_per_eV_per_atom": 0.83, "unenhanced_sommerfeld_coefficient_mJ_per_K2_per_mol_of_atoms": 1.95, "density_g_per_cm3": 16.93, "volume_Å3_per_atom": 16.11, "magnetic_order": "ferromagnetic", "kind_of_order_is_decided_in_this_method": false, "net_moment_μB_per_formula_unit": 4.76, "formation_energy_with_spin_orbit_eV_per_atom": -0.725, "band_gap_with_spin_orbit_eV": 0.0, "states_at_fermi_level_with_spin_orbit_per_eV_per_atom": 0.84, "dimensions_of_bonding": 3, "is_polar": false, "nearest_neighbours_Å": {"Mn–Pt": 2.76, "Pt–Pt": 2.76, "Y–Pt": 2.84}, "neighbours": {"Y": "12 Pt (4 at 2.84 and 8 at 2.91 Å) [cuboctahedron]", "Mn": "12 Pt (8 at 2.76 and 4 at 2.84 Å) [cuboctahedron]", "Pt1": "4 Y at 2.84 Å and 8 Pt at 2.91 Å [cuboctahedron]", "Pt2": "8 Pt at 2.76 Å and 4 Mn at 2.84 Å [cuboctahedron]", "Pt3": "2 Mn at 2.76 Å, 8 Pt (2 at 2.76, 4 at 2.84 and 2 at 2.91 Å) and 2 Y at 2.91 Å [cuboctahedron]"}, "lowest_mixture_of_other_formulas": [{"formula": "MnPt3", "space_group": "Pm-3m", "share_of_atoms": 0.5, "formation_energy_eV_per_atom": -0.515, "structure_is_from": "the Materials Project"}, {"formula": "YPt3", "space_group": "Pm-3m", "share_of_atoms": 0.5, "formation_energy_eV_per_atom": -1.057, "structure_is_from": "the Materials Project"}], "energy_above_that_mixture_meV_per_atom": 24}, "notes_on_the_results": {"notes": ["The magnetic order is undecided, since the lowest states are too close to rank with confidence."]}, "run_times": {"relaxation_and_ground_state": ["The learned potential PET-OMat, first guess at the structure, which DFT may not use (8 atoms): 7 s on 4 vCPUs (Intel Xeon).", "Our DFT code, r²SCAN single point, 10 runs (spin-polarised): from 9 s (8 atoms, 64 k-points) to 40 s (8 atoms, 800 k-points) on 4 vCPUs (AMD EPYC), summing to 3.4 min.", "Our DFT code, r²SCAN single point, 4 runs (spin-polarised): from 11 s (16 atoms, 144 k-points, light settings) to 65 s (32 atoms, 200 k-points) on 16 vCPUs (AMD EPYC), summing to 2.1 min.", "Our DFT code, r²SCAN relaxation (8 atoms, 294 k-points, spin-polarised, 4 steps): 11 s on 16 vCPUs (AMD EPYC).", "Our DFT code, r²SCAN single point with band energies (8 atoms, 800 k-points, bands at 160 k-points, spin-polarised): 16 s on 16 vCPUs (AMD EPYC).", "Our DFT code, r²SCAN single point with density of states (8 atoms, 144 k-points, 1,152-point k-mesh for the density of states, spin-polarised): 7 s on 16 vCPUs (AMD EPYC).", "Our DFT code, r²SCAN+SOC single point with density of states (8 atoms, 144 k-points, 1,152-point k-mesh for the density of states): 24 s on 16 vCPUs (AMD EPYC).", "Together these used 64 vCPU-minutes."]}}